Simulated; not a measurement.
{"formula": "Sc8CAs3S3", "space_group": "R-3m", "property": "relaxed structure and formation energy", "method": {"name": "r²SCAN", "program": "dft", "known_error": "On compounds other than oxides and halides in our tests, it missed measured formation enthalpies by 0.06 eV per atom and volumes by 1.6% on average. Its competing phases and elements may have used any of our builds. Put on one zero, their energies agreed within 0.13 meV per atom in nine of ten, but about one magnetic run in fifty ended in another state."}, "notes": ["A learned potential took the relaxation's first steps, and DFT finished it. No distortion of lower symmetry was looked for, except any that an order of spins or orbitals brings, so the crystal may be unstable against one.", "The hull is built from a list of measured and predicted phases of these elements, in the same method. Most of those were relaxed by a learned potential and then loosely by DFT, which in a few left the potential's cell as it was.", "In our tests the cohesive energies of 22 transition metals missed by 0.4 eV per atom on average, and a compound carries its elements' errors in proportion.", "The states at the Fermi level are averaged over about 0.1 eV.", "A label such as Sc1 counts that element's sites, in the structure's order.", "Our list of phases has no other structure of this formula, so none was compared."], "structure": {"cell": {"a": 7.421, "c": 18.419}, "sites": [["Sc", "6c", 0, 0, 0.2504], ["Sc", "18h", 0.1492, 0.8508, 0.0731], ["C", "3a", 0, 0, 0], ["As", "9d", 0.5, 0, 0.5], ["S", "9e", 0.5, 0, 0]], "relaxed_in": "r²SCAN", "before_relaxation": {"source": "a calculated one from the Alexandria database", "space_group": "R-3m", "cell": {"a": 7.441, "c": 18.535}, "sites": [["Sc", "6c", 0, 0, 0.2509], ["Sc", "18h", 0.1482, 0.8518, 0.0722], ["C", "3a", 0, 0, 0], ["As", "9d", 0.5, 0, 0.5], ["S", "9e", 0.5, 0, 0]]}}, "values": {"formation_energy_eV_per_atom": -1.584, "energy_above_hull_meV_per_atom": 70, "cohesive_energy_eV_per_atom": 5.4, "band_gap_eV": 0.0, "states_at_fermi_level_per_eV_per_atom": 0.55, "unenhanced_sommerfeld_coefficient_mJ_per_K2_per_mol_of_atoms": 1.3, "density_g_per_cm3": 3.93, "volume_Å3_per_atom": 19.52, "magnetic_order": "none", "dimensions_of_bonding": 3, "is_polar": false, "nearest_neighbours_Å": {"Sc–C": 2.34, "Sc–S": 2.63, "Sc–As": 2.64}, "neighbours": {"Sc1": "3 S at 2.63 Å and 3 As at 2.64 Å [ScS₃As₃ octahedron]", "Sc2": "1 C at 2.34 Å, 2 S at 2.63 Å, 2 As at 2.67 Å and 4 Sc (2 at 3.31 and 2 at 3.32 Å) [ScCS₂As₂ square pyramid]", "C": "6 Sc at 2.34 Å", "As": "6 Sc (2 at 2.64 and 4 at 2.67 Å)", "S": "6 Sc at 2.63 Å"}, "lowest_mixture_of_other_formulas": [{"formula": "Sc3As2", "space_group": "Pnma", "share_of_atoms": 0.333, "formation_energy_eV_per_atom": -1.324, "structure_is_from": "the Materials Project"}, {"formula": "Sc3CS2", "space_group": "C2/m", "share_of_atoms": 0.333, "formation_energy_eV_per_atom": -1.777, "structure_is_by_analogy": true}, {"formula": "Sc3As2S", "space_group": "Immm", "share_of_atoms": 0.2, "formation_energy_eV_per_atom": -1.797, "structure_is_from": "OQMD"}, {"formula": "Sc6CS5", "space_group": "C2/m", "share_of_atoms": 0.133, "formation_energy_eV_per_atom": -1.96, "structure_is_from": "Alexandria"}], "energy_above_that_mixture_meV_per_atom": 70}, "notes_on_the_results": {"notes": ["Through its 3 As and 3 S, Sc1 shares edges with 12 Sc, and corners with 6 Sc (Sc–S/As–Sc 180°). Through its 1 C, 2 As and 2 S, Sc2 shares edges with 8 Sc, and corners with 9 Sc (Sc–S/As/C–Sc 102 to 180°).", "The formation energy is relative to hcp Sc (ferromagnetic in r²SCAN, unlike the real metal; the moments lower that metal by about 40 meV per Sc atom), graphite, black As (not its usual form) and orthorhombic S₈.", "No lower state came from starting with parallel or opposed spins."]}, "run_times": {"relaxation_and_ground_state": ["The learned potential PET-MAD, first guess at the structure, which DFT may not use (15 atoms): 13 s on 4 vCPUs (AMD EPYC).", "r²SCAN single point, 7 runs (15 atoms): from 11 s (128 k-points, light settings) to 44 s (5×5×5 k-mesh, spin-polarised, light settings) on 4 vCPUs (Intel Xeon), summing to 2.8 min.", "r²SCAN single point, 5 runs: from 8 s (15 atoms, 7×7×7 k-mesh) to 36 s (30 atoms, 64 k-points, spin-polarised, light settings) on 16 vCPUs, summing to 1.9 min.", "r²SCAN relaxation (15 atoms, 5×5×5 k-mesh, 6 steps): 8 s on 16 vCPUs (AMD EPYC).", "r²SCAN single point with band energies (15 atoms, 196 k-points, bands at 101 k-points): 23 s on 16 vCPUs (Intel Xeon).", "Together these used 50 vCPU-minutes."]}}